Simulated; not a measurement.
{"formula": "LaYPd5Ga2", "space_group": "P4/mmm", "property": "Bader charges", "method": {"name": "r²SCAN, with Bader's analysis of the density", "program": "our DFT code", "known_error": "In our tests on over 100 crystals, our DFT code's and VASP's mean charges of an element differed by 0.01 e in the median, and by about 0.3 e at most, in perchlorates, where our DFT code's match a calculation with all the electrons."}, "notes": ["Sites are numbered by element in the order of the structure's list, and are given only where an element's atoms differ by 0.05 e or more.", "A Bader charge is not an oxidation state: in a salt it's usually smaller, and in an alloy it also counts how the atoms share the space.", "Our own script averages the atoms' charges, and gives any maximum of the density on a bond between two like atoms of a non-metal or metalloid to those atoms.", "Electrons between the atoms, as in an electride, count as an atom's unless the density has a maximum there."], "structure": {"cell": {"a": 4.248, "c": 9.228}, "sites": [["La", "1a", 0, 0, 0], ["Y", "1b", 0, 0, 0.5], ["Pd", "1c", 0.5, 0.5, 0], ["Pd", "4i", 0, 0.5, 0.2297], ["Ga", "2h", 0.5, 0.5, 0.366]], "relaxed_in": "r²SCAN", "starting_structure": "a calculated one from the Alexandria database"}, "values": {"mean_charges_e": {"La": 1.48, "Y": 1.85, "Pd": -0.67, "Ga": 0.0}, "charges_of_unlike_sites_e": {"Pd1": -0.55, "Pd2": -0.7}, "mean_basin_volumes_Å3": {"La": 18.6, "Y": 16.1, "Pd": 19.8, "Ga": 16.3}}, "ground_state": {"method": "r²SCAN", "program": "our DFT code", "energy_above_hull_meV_per_atom": 73, "magnetic_order": "none"}, "run_times": {"this_property": ["Our DFT code, r²SCAN single point with Bader charges (9 atoms, 512 k-points): 30 s on 4 vCPUs (Intel Xeon)."]}}